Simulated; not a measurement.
{"formula": "TlFeCl3", "space_group": "C2/m", "property": "refractive index and optical absorption", "method": {"name": "r²SCAN+U+rVV10 by independent particles, moved to HSE06's gap, without excitons, local fields, phonons or spin–orbit coupling", "program": "dft", "known_error": "We have no test on magnets, and in our tests on 54 other crystals with direct gaps over 1.2 eV, it missed the refractive index measured below the gap by 3% on average."}, "notes": ["In a magnet one shift for all transitions is crude, and those within an ion's own shell, which colour many such crystals, are missing. If p, d or f levels of Tl form a band edge, spin–orbit coupling mixes them, which can brighten a weak or forbidden transition, though not one that parity forbids, and can shrink the spread between polarisations.", "The onsets share the error of HSE06's gap. In our tests on 44 magnetic insulators of 3d metals, HSE06 missed the measured gap, mostly an edge of absorption, by 0.7 eV on average, and was usually too wide.", "The remaining notes are on the crystal's structure and ground state.", "In our tests on five chlorides and bromides, the gap in r²SCAN with a U was up to 1.5 eV too narrow.", "r²SCAN+U+rVV10 can choose the wrong magnetic order, or give one to a crystal that really has none."], "caution": "The crystal's structure or ground state is in some doubt; see the notes after the results.", "structure": {"cell": {"a": 12.257, "b": 9.582, "c": 4.681, "beta": 91.28}, "sites": [["Tl", "4i", 0.2108, 0, 0.2399], ["Fe", "4g", 0, 0.3216, 0], ["Cl", "4i", 0.3956, 0, 0.7609], ["Cl", "8j", 0.1274, 0.2083, 0.7443]], "relaxed_in": "r²SCAN+U+rVV10 (U = 2.5 eV on Fe)", "starting_structure": "a calculated one from the Open Quantum Materials Database"}, "values": {"refractive_index_at_long_wavelengths": 1.89, "electronic_permittivity": 3.58, "refractive_index_at_589_nm": 1.94, "refractive_index_at_589_nm_by_polarisation": {"at 34° from a": 1.91, "along b": 1.95, "at 33° from c": 1.96}, "birefringence_at_long_wavelengths": 0.051, "birefringence_at_589_nm": 0.057, "abbe_number": 26, "onset_of_direct_absorption_at_1_per_μm_eV": 3.73, "onset_above_band_gap_eV": 0.03, "onset_of_direct_absorption_at_10_per_μm_eV": 5.32, "direct_absorption_at_589_nm_per_μm": 0, "efficiency_of_an_ideal_solar_cell_0.5_μm_thick_by_direct_absorption_percent": 0.3}, "ground_state": {"method": "r²SCAN+U+rVV10", "program": "dft", "energy_above_hull_meV_per_atom": 77, "magnetic_order": "antiferromagnetic"}, "notes_on_the_results": {"notes": ["Every transition is moved up by 0.68 eV, which makes the least direct gap 3.70 eV, as in HSE06. That is also its band gap.", "The transition across r²SCAN+U+rVV10's least direct gap is forbidden or nearly so: its Kane energy 2|p|²/m is under 0.01 eV. The first transition at that point whose mean Kane energy is 1 eV or more lies 2.00 eV higher.", "Some polarisation reaches 1 per μm at 3.71 eV, and at 4.49 eV all of them do, a spread of 0.78 eV. The first polarisation lies nearly perpendicular to the ac plane and the last at 44° from a, 90° apart. In between, the strongest absorption falls back to 0.02 per μm, at 3.90 eV.", "Up to 11 eV, the mean ε₂, smoothed by 0.1 eV, has a peak of 6.4 at 7.3 eV.", "The remaining notes are on the crystal's structure and ground state.", "The crystal's relaxation moved far from the starting structure.", "The crystal's relaxation began in space group P-1 with 10 atoms in the primitive cell, and ended within 0.03 Å of the higher symmetry of space group C2/m.", "The crystal lies 77 meV per atom above another structure of this formula, one built by analogy with a form of TlMnCl₃, in space group Pnma."]}, "run_times": {"this_property": ["HSE06 single point with band energies (20 atoms, 8 k-points, bands at 7 k-points, spin-polarised): 57 s on 16 vCPUs (AMD EPYC).", "r²SCAN+U+rVV10 single point with independent-particle optics (20 atoms, 64 k-points, 218 bands, k·p interpolation between the k-points, spin-polarised): 2.0 min on 16 vCPUs (AMD EPYC).", "r²SCAN+U+rVV10 single point with independent-particle optics (20 atoms, 64 k-points, 1 k-point for the optics, 62 empty bands, spin-polarised): 87 s on 16 vCPUs (AMD EPYC).", "Together these used 70 vCPU-minutes."]}}